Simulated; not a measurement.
{"formula": "Ca2IrAg", "space_group": "P4/mmm", "property": "electric field gradients and quadrupole couplings", "method": {"name": "r²SCAN", "program": "dft", "known_error": "These runs use's own PAW data, which differ from the ground state's."}, "notes": ["The gradients are for atoms at rest. Vzz is the tensor's principal value of largest size. A coupling is the size of eQVzz/h, for the isotope's tabulated quadrupole moment Q (Stone, IAEA, INDC(NDS)-0833, 2021).", "Spin–orbit coupling is left out, which can move the gradients at and beside Ir. In our tests it moved some heavy elements' by next to nothing, and Bi's in Bi₂Se₃ by over half."], "caution": "Some of these results are doubtful; see the notes after them.", "values": {"sites": {"Ca": {"Vzz_1e21_V_per_m2": -0.29, "asymmetry": 0.0, "isotope": "43Ca", "quadrupole_coupling_size_MHz": 0.282, "highest_NQR_line_MHz": 0.06}, "Ir": {"Vzz_1e21_V_per_m2": 13.5, "asymmetry": 0.0, "Vzz_axis": "along c", "isotope": "191Ir", "quadrupole_coupling_size_MHz": 266, "highest_NQR_line_MHz": 133}, "Ag": {"Vzz_1e21_V_per_m2": 1.24, "asymmetry": 0.0}}}, "structure": {"cell": {"a": 3.417, "c": 7.544}, "sites": [["Ca", "2g", 0, 0, 0.2209], ["Ir", "1c", 0.5, 0.5, 0], ["Ag", "1d", 0.5, 0.5, 0.5]], "relaxed_in": "r²SCAN", "starting_structure": "a calculated one from the Alexandria database"}, "ground_state": {"method": "r²SCAN", "program": "dft", "energy_above_hull_meV_per_atom": 97, "magnetic_order": "none"}, "notes_on_the_results": {"notes": ["By Löwdin's projections in the DFT code, Ir's d orbitals hold 8.30 electrons, and dxy + dx²−y² − (dxz + dyz)/2 − dz² is −0.12, with z along the axis of Vzz. These counts move charge from anions to cations, so they compare only between sites with like neighbours, and to about 0.03 electron. A positive imbalance makes Vzz more positive, but uneven p orbitals, which aren't counted, often outweigh it.", "The gradient at Ir is less sure than the known error says.", "At Ca and Ag, a coarser mesh of k-points may change the gradient by up to a quarter, or by 0.04 × 10²¹ V/m² where it is small."]}, "run_times": {"this_property": ["r²SCAN single point with electric field gradients (4 atoms, 11,520 k-points): 82 s on 4 vCPUs (Intel Xeon).", "r²SCAN single point with electric field gradients on a coarser k-mesh as a check (4 atoms, 4,536 k-points): 49 s on 4 vCPUs (Intel Xeon).", "r²SCAN single point (4 atoms, 2,352 k-points): 24 s on 4 vCPUs (Intel Xeon).", "Together these used 10 vCPU-minutes."]}}